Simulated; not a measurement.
{"title": "the first reaction of Cl• near the Si–Si back bond of (*Si)₃SiCl, on Si(111), with one H on each top Si atom", "sort": "an etchant's first reaction at a bond", "process": "chemical etching, by neutral molecules or atoms in a vacuum, with no ions, light or solvent", "equation": "the surface + Cl(g) → Cl (on the site's own Si46), with none of the surface's bonds parted", "notation": "A star marks an atom that is bound to the rest of the solid, a dot a dangling bond, and (g) one molecule or atom in the gas.", "surface": "Si(111), with one H on each top Si atom. On the reacting Si atom, Cl took the place of H.", "molecules": ["Cl, chlorine atom"], "method": {"slab": "The slab was cut from the bulk crystal, with 3 bilayers and an H-capped back. The lowest bilayer and its H are held. For this record DFT relaxed all but the 27 held atoms of the slab's 72 (Si₅₄H₁₇Cl), in a periodic cell of 11.53 by 11.53 Å at 120° (1.15 nm²) that is 25 Å high.", "dft": "Plane-wave PAW DFT, with a cutoff of 510 eV (around which the plane waves fade out), a 2×2 mesh of k-points shifted from Γ by 0.5 and 0.5 of a step, Gaussian smearing of 0.01 eV and a dipole correction. Each gas is one molecule in a box, at the same cutoff. Structures were converged on r²SCAN+rVV10's own forces, to 0.03 eV/Å unless a doubt says otherwise, by our optimiser, in which a learned potential only chooses the next point. Each energy is then a single point with a search for lower electronic states, magnetic ones included. The values in HSE06-D3(BJ), rev-vdW-DF2 and RPBE are such single points on r²SCAN+rVV10's structures, and not those methods' own minima or saddles. RPBE has no dispersion term, so can put a state that dispersion binds, as it does a large adsorbed molecule, far too high. The values on a finer k-mesh are single points on the same structures.", "search": "Paths were searched with the potential PET-MAD (PET-MAD-S 1.6, learned from r²SCAN without spin), with D3(BJ) added. From 4 choices of reacting atoms it relaxed 99 poses with the bonds half made, tried to climb from 5 of them to saddles, and drove the bonds from 10 other starts, and found 11 paths, repeats included. The choices were of these sorts: at the reacting atom; at its neighbour. 4 of the lowest paths were then tried in DFT. The record gives one that runs downhill from the gas if there is one, and otherwise the lowest, preferring those without side reactions. Each saddle has a negative curvature in DFT, and was followed down on both sides. A lower path, or another reaction altogether, may exist. Any barrier between the gas and the path's start wasn't searched for in DFT. Beside those counts, a second search from 25 new starts, with another learned potential, offered DFT two further paths. Paths that begin after some other reaction were refused. That was so for 1 of the first search's tries, so another reaction may come first.", "zero_point_terms": "They are harmonic, from the vibrations of 7 atoms at and around the reacting bonds, with all the others held.", "warnings": "The optimiser's points go through the program's interface for dynamics, which can warn of a trajectory's energy whenever the search jumps to an unrelated structure. A real change of electronic state at a given structure shows against its single point, and is then listed as a doubt."}, "known_errors": ["For five abstractions of H from silanes and germane by H or Br atoms in the gas, whose measured activation energies are 0.03 to 0.22 eV, r²SCAN+rVV10 and HSE06-D3(BJ) gave no barrier, and CCSD(T) on r²SCAN+rVV10's paths was 67% too low, so all missed our mark. The highest step of one atom's removal didn't predict the measured activation energies of eight whole etches of Si and SiO₂, and missed our mark. Three of those, all by halogens or their atoms, had a stage for which no path to a stable product was found, and the other five were off by 0.8 eV on average (about 80%).", "In a random 44 steps with a whole barrier, a harder search from another seed moved that by a mean 0.04 eV (3%), and lowered no highest saddle by over 0.05 eV, but in two it found only a barrier 0.3 or 0.5 eV (5 or 48%) higher. Of eight with a partial or stray path, it lowered one by 1.05 eV (75% of those barriers' mean). Of 11 with no barrier, it gave a saddle in one. ", "Energies are electronic ones, extrapolated to no smearing, with no zero-point, thermal or entropy terms and no spin–orbit coupling. They hold for this slab and coverage, and the slab's size wasn't varied for this case.", "Only this bond was searched, so the etchant may react more easily at another. "], "doubts": ["Semilocal DFT spreads an unpaired electron too widely, which usually lowers a radical's barriers, and can remove them.", "Spin–orbit coupling is left out. It lowers a free halogen atom more than a bound one, so energies from the gas are too low, slightly for Cl and most for I.", "Some of these results are doubtful; see the notes after them."], "reacting_bonds": {"mechanism_searched": "A search for the cleavage of just this bond found no path from the whole etchant and surface. So this one asked only for the radical's binding to either of its atoms, and the equation tells what followed.", "how_the_search_began": "at the reacting atom", "bonds_to_form": ["Si46–Cl73"]}, "outcome": "One saddle was found on the path. The etchant first binds elsewhere (Si50–Cl73), so the path starts from there.", "values": [{"quantity": "barrier, from where the etchant first binds", "definition": "The energy of the saddle less that of the path's start.", "eV": {"r²SCAN+rVV10": 0.31, "HSE06-D3(BJ)": 0.48, "rev-vdW-DF2": 0.21, "RPBE": 0.27, "r²SCAN+rVV10 on a finer k-mesh": 0.4}, "agreement": "The slab's 3 methods with dispersion span 0.27 eV, or 87% of r²SCAN+rVV10's value.", "zero_point_term_to_add_eV": {"r²SCAN+rVV10": -0.02}}, {"quantity": "saddle's energy from the gas", "definition": "The energy of the saddle less that of the reactants apart. It's negative where the saddle lies below the gas's level.", "eV": {"r²SCAN+rVV10": -1.05, "HSE06-D3(BJ)": -0.78, "rev-vdW-DF2": -1.27, "RPBE": -0.71, "r²SCAN+rVV10 on a finer k-mesh": -0.96}, "agreement": "The slab's 3 methods with dispersion agree on the sign, and span 0.49 eV, or 47% of r²SCAN+rVV10's value. RPBE, without dispersion, has the same sign as r²SCAN+rVV10.", "zero_point_term_to_add_eV": {"r²SCAN+rVV10": 0.0}}, {"quantity": "reverse barrier, for a part of the step", "definition": "The energy of the saddle less that of the path's end.", "eV": {"r²SCAN+rVV10": 0.17, "HSE06-D3(BJ)": 0.19, "rev-vdW-DF2": 0.12, "RPBE": 0.13, "r²SCAN+rVV10 on a finer k-mesh": 0.2}, "agreement": "The slab's 3 methods with dispersion span 0.07 eV, or 41% of r²SCAN+rVV10's value.", "zero_point_term_to_add_eV": {"r²SCAN+rVV10": -0.01}}, {"quantity": "reaction energy", "definition": "The energy of the path's end less that of the reactants apart. It's negative where the step releases energy. The product is the minimum in which this path ends, and may not be the lowest.", "eV": {"r²SCAN+rVV10": -1.22, "HSE06-D3(BJ)": -0.97, "rev-vdW-DF2": -1.4, "RPBE": -0.85, "r²SCAN+rVV10 on a finer k-mesh": -1.16}, "agreement": "The slab's 3 methods with dispersion agree on the sign, and span 0.43 eV, or 35% of r²SCAN+rVV10's value. RPBE, without dispersion, has the same sign as r²SCAN+rVV10.", "zero_point_term_to_add_eV": {"r²SCAN+rVV10": 0.01}}], "notes": ["HSE06-D3(BJ)'s values are less sure, since the program warned of the path's start (dispersion reference change)."], "states": {"about": "All of these are r²SCAN+rVV10's, unless a key names another method. An atom's number is its place in the cell, and a bonded neighbour is any atom within about 1.3 times the sum of the covalent radii, which at a saddle can be a mere contact. Energies count from the surface before the step, with any arriving gas far away. An imaginary wavenumber is from DFT's curvature along a direction that the optimiser's model gave, so its size is a lower limit. Bader's charges are left out where their basins were doubtful, and on a slab with covalent bonds between like atoms, where their signs can mislead. Löwdin's are on another scale, and are too positive by the electrons that their orbitals miss, as their mean shows. Atoms' moments are Hirshfeld's. A slab's gap and edges are those of the whole thin slab at its k-points, surface states and underside included, so they aren't the material's own. Those points omit Γ, so they can overstate even the slab's gap, and serve only to compare states. The dipole is the whole cell's, and is positive where its positive end is on top.", "in_order": [{"state": "the surface before the step", "is": "a minimum", "bonded_neighbours_Å": {"Si46": "Cl72 2.09, Si37 2.35, Si45 2.35, Si43 2.35"}, "loewdin_charges_e": {"Si46": 0.38, "mean of all atoms": 0.04}, "gap_eV": {"r²SCAN+rVV10": 1.42, "HSE06-D3(BJ)": 1.84}, "band_edges_from_the_vacuum_eV": {"r²SCAN+rVV10": {"highest_filled": -5.25, "lowest_empty": -3.83}, "HSE06-D3(BJ)": {"highest_filled": -5.49, "lowest_empty": -3.65}}, "dipole_e_Å": -0.13}, {"state": "the arriving gas", "is": "an atom of Cl", "bonded_neighbours_Å": {"Cl73": "none"}, "loewdin_charges_e": {"Cl73": 0.01, "mean of all atoms": 0.01}, "moments_muB": {"molecule": 1.0, "Cl73": 1.0}}, {"state": "the path's start", "is": "a minimum", "energy_eV": -1.36, "lengths_Å": {"Si46–Cl73": 3.53}, "bonded_neighbours_Å": {"Si46": "Cl72 2.08, Si45 2.35, Si43 2.36, Si37 2.40", "Cl73": "Si50 2.15"}, "loewdin_charges_e": {"Si46": 0.39, "Cl73": -0.29, "mean of all atoms": 0.04}, "moments_muB": {"cell": 1.0, "Si41": 0.35, "Si50": 0.12}, "gap_eV": {"r²SCAN+rVV10": 0.37, "HSE06-D3(BJ)": 0.69}, "dipole_e_Å": -0.31, "other_bonds_since_the_reactants": "Si50–Cl73 formed"}, {"state": "the saddle", "is": "a saddle", "energy_eV": -1.05, "lengths_Å": {"Si46–Cl73": 2.58}, "imaginary_wavenumber_per_cm": 149, "bonded_neighbours_Å": {"Si46": "Cl72 2.11, Cl73 2.58, Si43 2.36, Si37 2.40, Si45 2.45", "Cl73": "Si50 2.57, Si46 2.58"}, "loewdin_charges_e": {"Si46": 0.45, "Cl73": -0.36, "mean of all atoms": 0.04}, "gap_eV": {"r²SCAN+rVV10": 0.0, "HSE06-D3(BJ)": 0.0}, "dipole_e_Å": -0.45, "other_bonds_since_the_reactants": "Si50–Cl73 formed"}, {"state": "the path's end", "is": "a minimum", "energy_eV": -1.22, "lengths_Å": {"Si46–Cl73": 2.2}, "bonded_neighbours_Å": {"Si46": "Cl72 2.13, Cl73 2.20, Si43 2.38, Si37 2.42, Si45 2.65", "Cl73": "Si46 2.20"}, "loewdin_charges_e": {"Si46": 0.53, "Cl73": -0.3, "mean of all atoms": 0.04}, "gap_eV": {"r²SCAN+rVV10": 0.0, "HSE06-D3(BJ)": 0.0}, "dipole_e_Å": -0.38}]}, "structures": {"about": "Positions in Å of the reacting groups and the atoms that hold them, with the vacuum along +z. The minima and saddles are r²SCAN+rVV10's. The slab is periodic in its plane, so two bonded atoms may be printed a cell apart.", "the path's start": "Si37 5.78 5.59 13.88; Si43 1.92 5.56 13.81; Si45 3.82 2.17 13.69; Si46 3.82 4.36 14.54; Si50 5.53 7.69 14.99; Cl72 3.69 3.90 16.57; Cl73 4.40 7.08 16.71", "the saddle": "Si37 5.78 5.54 13.85; Si43 1.93 5.57 13.85; Si45 3.82 2.28 13.74; Si46 3.82 4.51 14.77; Si50 5.70 7.76 14.73; Cl72 3.59 3.52 16.62; Cl73 4.18 6.50 16.38", "the path's end": "Si37 5.76 5.53 13.85; Si43 1.93 5.54 13.87; Si45 3.85 2.32 13.76; Si46 3.82 4.66 15.00; Si50 5.82 7.81 14.54; Cl72 3.76 3.27 16.62; Cl73 3.88 6.25 16.52"}, "notes_on_the_results": {"doubts": ["One of the potential's lowest adsorbed complexes reacted as DFT relaxed it, by this step or another, so there may be a way with no barrier.", "In the saddle and the path's end the total moment doesn't fit the number of electrons, since levels are partly filled over the k-points. That is no true spin state of one reacting site.", "The single point of the path's start has a force of 0.47 eV/Å, where the run that made its structure had 0.03.", "The program warned of the electronic state or energy of the path's start (changed spin)."]}, "run_times": ["r²SCAN+rVV10 relaxation, with the learned potential PET-MAD choosing the steps, 7 runs (72 to 73 atoms): 19 to 1,118 s each on 16 vCPUs (AMD EPYC, Intel Xeon).", "r²SCAN+rVV10 single point, with a search for lower electronic states, 11 runs (72 to 73 atoms): 41 to 392 s each on 16 vCPUs (AMD EPYC, Intel Xeon).", "search for the step's paths with the learned potential PET-MAD and D3(BJ), 2 runs (73 atoms): 993 to 3,701 s each on 16 vCPUs (AMD EPYC).", "starts for a second search with the learned potential PET-MAD and D3(BJ), 2 runs (73 atoms): 81 to 127 s each on 8 vCPUs (AMD EPYC, Intel Xeon).", "searches for saddles and their ends with a learned potential, and not DFT, 2 runs (73 atoms): 95 to 104 s each on one shared H100.", "single points on a second search's paths with the learned potential PET-MAD and D3(BJ), 2 runs (73 atoms): 34 to 38 s each on 4 vCPUs (AMD EPYC).", "r²SCAN+rVV10 relaxation of a molecule in the DFT code, with the learned potential PET-MAD choosing the steps (1 atoms): 75 s on 8 vCPUs (AMD EPYC).", "r²SCAN+rVV10 single point of a molecule in the DFT code, with a search for lower electronic states, 2 runs (1 atoms): 127 to 216 s each on 8 vCPUs (AMD EPYC, Intel Xeon).", "r²SCAN+rVV10 search for saddles and their ends in the DFT code, with the learned potential PET-MAD choosing the steps, 2 runs (73 atoms): 1,564 to 14,189 s each on 16 vCPUs (AMD EPYC, Intel Xeon).", "search for the lowest product with the learned potential PET-MAD and D3(BJ) (73 atoms): 118 s on 16 vCPUs (AMD EPYC).", "rev-vdW-DF2 single point of a molecule in the DFT code, with a search for lower electronic states (1 atoms): 102 s on 8 vCPUs (AMD EPYC).", "RPBE single point of a molecule in the DFT code, with a search for lower electronic states (1 atoms): 35 s on 8 vCPUs (AMD EPYC).", "HSE06-D3(BJ) single point of a molecule in the DFT code, with a search for lower electronic states (1 atoms): 33 s on 8 vCPUs (AMD EPYC).", "rev-vdW-DF2 single point, with a search for lower electronic states (72 atoms): 30 s on 16 vCPUs (AMD EPYC).", "RPBE single point, with a search for lower electronic states (72 atoms): 22 s on 16 vCPUs (AMD EPYC).", "HSE06-D3(BJ) single point, with a search for lower electronic states (72 atoms): 12 s on one H200.", "rev-vdW-DF2 single points on 3 structures in the DFT code, with a search for lower electronic states (73 atoms): 220 s on 16 vCPUs (AMD EPYC).", "RPBE single points on 3 structures in the DFT code, with a search for lower electronic states (73 atoms): 195 s on 16 vCPUs (AMD EPYC).", "HSE06-D3(BJ) single points on 3 structures in the DFT code, with a search for lower electronic states (73 atoms): 993 s on 16 vCPUs (AMD EPYC).", "r²SCAN+rVV10 single points on 3 structures in the DFT code, with a search for lower electronic states (73 atoms): 566 s on 16 vCPUs (AMD EPYC).", "r²SCAN+rVV10 force constants by finite differences in the DFT code, 4 runs (72 to 73 atoms): 388 to 1,148 s each on 16 vCPUs (AMD EPYC 9755, Intel Xeon 6975P-C).", "r²SCAN+rVV10 force constants by finite differences in the DFT code (1 atoms): 80 s on 8 vCPUs (AMD EPYC).", "search for open lines to the bond with the learned potential PET-MAD and D3(BJ) (73 atoms): 674 s on 16 vCPUs (AMD EPYC).", "r²SCAN+rVV10 search for a direct attack in the DFT code, with the learned potential PET-MAD choosing the steps, 5 runs (73 atoms): 733 to 4,082 s each on 16 vCPUs (AMD EPYC, Intel Xeon)."]}